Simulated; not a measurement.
{"formula": "InGaS3", "space_group": "Cmc2_1", "property": "point defect", "of": {"defect": "Ga on In's site"}, "method": {"name": "DD-RSH-CAM supercell at one k-point, with the atoms held where r²SCAN+rVV10 left them after a search in PBEsol, and corrected for its size", "program": "VASP 6.6.1, with our DFT code for the band gap and the permittivities, and pydefect 0.10.1 for the correction", "known_error": "This sort of defect wasn't checked systematically, but donors' levels deeper than 0.1 eV were 0.4 eV from measured ones on average, and anion vacancies' 0.2 eV."}, "notes": ["Charges from +4 to −2 were calculated, in a supercell of 50 atoms whose images lie 9.7 Å apart. There, at one mean-value k-point, away from Γ, VASP relaxed 26 defect structures with PBEsol, and then, with r²SCAN+rVV10, the best at each charge that the defect held. A relaxation stops, often at its first step in the second functional, once it is predicted to gain under 4 meV more in the first or 8 meV in the second, and that gain is counted. One that runs out of steps may have up to 50 meV left. The size correction (after Kumagai and Oba) uses a static permittivity of 6.7 to 12.6 by axis.", "An electron that might trap itself beside it wasn't sought. This Ga has no valence electron left to give once the defect's charge is 0, so at +2 and +4 the further holes are on the host's atoms. Only the nearest neighbours are listed, so longer bonds may be left out.", "The remaining notes are on the crystal's structure and ground state.", "The gap in r²SCAN+rVV10 is typically 20 to 30% too narrow, by our tests."], "caution": "Some of these results are doubtful; see the notes after them.", "structure": {"cell": {"a": 3.763, "b": 19.235, "c": 6.157}, "sites": [["In", "4a", 0, 0.1667, 0], ["Ga", "4a", 0, 0.3856, 0.0555], ["S", "4a", 0, 0.0646, 0.7064], ["S", "4a", 0, 0.2797, 0.2402], ["S", "4a", 0, 0.3969, 0.6948]], "relaxed_in": "r²SCAN+rVV10", "starting_structure": "a calculated one from the Materials Project"}, "values": {"host_band_gap_eV": 3.24, "stable_charges": null, "transition_levels": [{"charges": "+4/+2", "above_valence_band_eV": null, "below_conduction_band_eV": null}, {"charges": "+2/0", "above_valence_band_eV": null, "below_conduction_band_eV": null}]}, "ground_state": {"method": "r²SCAN+rVV10", "program": "our DFT code", "energy_above_hull_meV_per_atom": 0, "magnetic_order": "none"}, "notes_on_the_results": {"notes": ["VASP then ran DD-RSH-CAM on six of the defect's structures and on the perfect cell, with the atoms held. Those are the states that were stable in r²SCAN or might become so, and the hybrid hasn't tested any other charge. The valence-band top is the perfect cell's highest level, moved by r²SCAN's step from its k-point to the true top, and the gap of 3.2 eV is DD-RSH-CAM's by our DFT code. DD-RSH-CAM's share of exact exchange falls from 100% at short range to 17% at long range, which is the inverse of the crystal's electronic permittivity, and is half way between at 0.4 Å.", "As the Fermi level rises through the gap, the defect's charge seems to go from +4 to +2, then 0. (+4/+2) isn't settled: at a charge of +3, no state was found that holds its electron, but with a calculated band mass of 0.25 free-electron masses that would be bound too tightly for a hydrogen-like model. Whatever that state's energy, the charges +4 and +2 cross 0.22 eV above the valence-band top and 3.02 eV below the conduction-band bottom. The charge of +2 may not be stable at all, since the state at a charge of +3 may lie lower. (+2/0) isn't settled, and came out 0.55 eV above the valence-band top and 2.69 eV below the conduction-band bottom. It takes more than one electron at once (negative U), and there the charge +1 lies 0.24 eV higher. No negative state was found to be stable in the gap (though the crossing (0/−1) lies only 0.19 eV inside the conduction band).", "Counting from the valence-band top, the study from r²SCAN+rVV10's energies, in HSE06's gap of 2.8 eV, has (+2/+1) at 0.05 eV; (+1/0) at 0.25 eV. That puts (+2/+1) 2.72 eV and (+1/0) 2.52 eV below HSE06's conduction-band bottom. That study's energy at a charge of +1 isn't plain r²SCAN's, whose self-interaction tends to spread a carrier. The trapped hole's energy is taken from its orbital, as calculated in the same structure without that carrier.", "At a charge of 0, it has 6 S at 2.40 to 2.55 Å, where In had 6 S at 2.54 to 2.68 Å. At a charge of +2, it has 5 S at 2.32 to 2.56 Å, where In had 6 S at 2.54 to 2.68 Å (of which 1 S is now 3.00 Å away), and lies 0.6 Å off the site, and one S atom has moved 1.1 Å off its site, and two S have formed a bond of 2.12 Å. At a charge of +4, it has 4 S at 2.31 to 2.43 Å, where In had 6 S at 2.54 to 2.68 Å (of which 2 S are now 2.81 to 3.52 Å away), and lies 0.7 Å off the site, and one S atom has moved 1.6 Å off its site, and two S have formed a bond of 2.02 Å.", "At a charge of +4, DD-RSH-CAM leaves a force of 0.9 eV/Å, net of any in the perfect cell, on an atom, so that state might gain up to some tenths of an eV by relaxing."]}, "run_times": {"this_property": ["Our DFT code, r²SCAN DFPT permittivity and Born charges with their ground state (10 atoms, 60 k-points, further k-points of its own for the field's response): 32 s on 4 vCPUs (AMD EPYC 9R45).", "Our DFT code, RPA@r²SCAN dielectric matrix at one q-point with its ground state (10 atoms, 6 k-points, 930 empty bands, 150 eV screening cutoff): 39 s on 16 vCPUs (AMD EPYC).", "Our DFT code, DD-RSH-CAM single point (10 atoms, 48 k-points): 55 s on 16 vCPUs (AMD EPYC).", "Our DFT code, DD-RSH-CAM's screened stand-in single point with band energies (10 atoms, 48 k-points, bands at 4 k-points): 71 s on 16 vCPUs (AMD EPYC).", "Our DFT code, r²SCAN single point, 2 runs (10 atoms): 9 s (40 k-points) and 22 s (200 k-points) on 4 vCPUs (AMD EPYC).", "Our DFT code, r²SCAN single point with band energies, 3 runs (10 atoms): from 12 s (40 k-points, bands at 14 k-points) to 25 s (40 k-points, bands at 63 k-points) on 4 vCPUs (AMD EPYC), summing to 50 s.", "Our DFT code, HSE06 single point with band energies (10 atoms, 48 k-points, bands at 4 k-points): 66 s on 16 vCPUs (AMD EPYC).", "Our DFT code, r²SCAN DFPT Γ-point phonons, permittivity and Born charges with their ground state (10 atoms, 60 k-points, further k-points of its own for the field's response): 38 s on 16 vCPUs (AMD EPYC).", "pydefect, finite-size charge corrections, 39 runs: 2 to 6 s each on 4 vCPUs (AMD EPYC), summing to 1.7 min.", "Its runs, timed or not, include those on the perfect crystal, and the semilocal search for the defect's structures."]}}